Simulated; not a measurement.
{"formula": "NiPt", "space_group": "Cmm2", "property": "magnetic ground state among collinear orders", "method": {"name": "r²SCAN", "program": "dft", "known_error": "On metals of V to Ni other than oxides and halides in our tests, it told rightly whether a magnet has a net moment or is an antiferromagnet in 82 of 96, made strong magnets' net moments 14% too large on average, and gave moments to 13 of 22 that have no magnetic order. Its competing phases and elements may have used any of our builds. Put on one zero, their energies agreed within 0.13 meV per atom in nine of ten, but about one magnetic run in fifty ended in another state."}, "notes": ["The moments are spins alone, and a site's is that within a sphere whose radius is about 0.4 of its atom's shortest bond.", "A label such as Ni1 counts that element's sites, in the structure's order.", "The values with spin–orbit coupling rest on a further run, with no atom moved and the spins started along c. All the others leave it out.", "Moments that are too large can reverse the polarisation's sign, as they do in iron.", "In our tests r²SCAN made most magnetic metals' net moments too large, a few by over half. A weak moment can be several times too large, and even a large one may not be real."], "caution": "Some of these results are doubtful; see the notes after them.", "values": {"magnetic_order": "ferromagnetic", "kind_of_order_is_decided_in_this_method": true, "net_moment_μB_per_formula_unit": 1.17, "magnetisation_T": 0.51, "site_moments_μB": {"Ni1": 1.0, "Ni2": 0.99, "Ni3": 1.04, "Ni4": 0.88, "Ni5": 0.96, "Pt1": 0.31, "Pt2": 0.25, "Pt3": 0.31, "Pt4": 0.25}, "spin_polarisation_at_fermi_level_percent": -58, "with_spin_orbit": {"sizes_of_spin_moments_μB": {"Ni": {"from": 0.88, "to": 1.01}, "Pt": 0.28}, "net_spin_moment_μB_per_formula_unit": 1.15}, "without_it_on_the_same_k_points": {"sizes_of_spin_moments_μB": {"Ni": {"from": 0.91, "to": 1.03}, "Pt": 0.29}, "net_spin_moment_μB_per_formula_unit": 1.18}, "list_of_orders": [{"order": "parallel spins", "energy_meV_per_magnetic_atom": 0}, {"order": "spins opposed in none of the Ni1–Ni2 pairs at 2.43 Å, none of the Ni4–Ni5 pairs at 2.65 Å, none of the Ni2–Ni3 pairs at 2.74 Å and all of the Ni1–Ni3 pairs at 2.82 Å", "energy_meV_per_magnetic_atom": 19.4}, {"order": "spins opposed in none of the Ni1–Ni2 pairs at 2.43 Å, none of the Ni4–Ni5 pairs at 2.65 Å, all of the Ni2–Ni3 pairs at 2.74 Å and none of the Ni1–Ni3 pairs at 2.82 Å", "energy_meV_per_magnetic_atom": 22}, {"order": "spins opposed in all of the Ni1–Ni2 pairs at 2.43 Å, none of the Ni4–Ni5 pairs at 2.65 Å, none of the Ni2–Ni3 pairs at 2.74 Å and none of the Ni1–Ni3 pairs at 2.82 Å", "energy_meV_per_magnetic_atom": 64}]}, "measured": ["Measured on NiPt (disordered, Fm-3m): saturation moment per atom 0.25 μB (disordered, vibrating sample magnetometer).", "Measured on Ni0.5Pt0.5 (alloy, Fm-3m): saturation moment per atom 0.22 μB (average moment per atom)."], "structure": {"cell": {"a": 5.336, "b": 7.471, "c": 7.992}, "sites": [["Ni", "2a", 0, 0, 0], ["Ni", "2a", 0, 0, 0.3042], ["Ni", "2a", 0, 0, 0.647], ["Ni", "2b", 0, 0.5, 0.3177], ["Ni", "4c", 0.25, 0.25, 0.153], ["Pt", "2b", 0, 0.5, 0.0078], ["Pt", "2b", 0, 0.5, 0.6474], ["Pt", "4c", 0.25, 0.25, 0.4675], ["Pt", "4c", 0.25, 0.25, 0.8276]], "relaxed_in": "r²SCAN", "starting_structure": "a calculated one from the Alexandria database"}, "ground_state": {"method": "r²SCAN", "program": "dft", "energy_above_hull_meV_per_atom": 56}, "notes_on_the_results": {"notes": ["By their coarse meshes of k-points, the list's energies can be several meV off.", "The polarisation is averaged over about 0.1 eV, and is negative since it favours the minority spin.", "The crystal lies 56 meV per atom above another structure of this formula, one from the Materials Project in space group P4/mmm.", "This is the lowest state found from 42 collinear starts. The list's distances and energies, per Ni, are from rougher runs with fewer k-points, on the structure relaxed from parallel spins. With the two compared states relaxed and with the full k-points, the best other state lies 20 meV per Ni higher. The list leaves out further states, from +36 up."]}}